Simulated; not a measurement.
{"series": "A free film of a compound in the phase monoclinic (P2₁/c) with (-111) faces, 5 layers of cations thick, in a 1×2 cell, at its crystal's own lattice, bare", "what_changes": "the compound", "about": "These values are gathered from the members' own records, and the series may have further members that aren't given here. A pair of members is compared in the methods that have both. The methods disagree on it if two put it in opposite orders, each by more than any stated margin, and it's otherwise too close to tell if one is within that margin. Signs are counted likewise. A percentage is null where the mean size is within the margin. Agreement between methods doesn't show that they're right.", "quantities": [{"quantity": "the mean surface energy of its two faces, in J/m²", "methods_and_checks": ["Single points, in VASP unless another code is named, on r²SCAN+rVV10 structures that the learned potential PET-MAD searched, at 0 K with static nuclei. One-shot HSE06 is HSE06's energy and levels on r²SCAN+rVV10's orbitals, without self-consistency. r²SCAN+rVV10's bare surface energies, as means over Wulff shapes, against 17 measured on oxides, nearly all by calorimetry on powders: 28% off on average (our mark is 25%), and 7 are too large in size; the changes between them are 79% off (mark 50%), and 37 of 49 go the right way. This missed our marks. The measurements disagree too: monoclinic ZrO2 has 3.45 J/m² by its heat of solution (Radha et al., 2009), and 1.93 by that of adsorbing water (Drazin and Castro, 2015). r²SCAN+rVV10's shifts of the outer atoms, against 18 from diffraction on TiO2, Al2O3, MgO and ZnO: 64% off on average (our mark is 40%), and 12 are too large in size; 16 of 18 have the right sign. This missed our marks. A search with twice the effort, from another seed, found a lower form, by over 0.02 J/m², in 0 of 40 bare films that keep their phase. The largest gain was 0.00 J/m², or 0% of their mean surface energy. The records give the forms so found, but a film with no such start may have missed as much."], "members": [{"member": "HfO2", "r²SCAN+rVV10": 1.504, "r²SCAN": 1.262, "PBEsol": 1.178, "LDA": 1.396, "one-shot HSE06": 1.127}, {"member": "ZrO2", "r²SCAN+rVV10": 1.362, "r²SCAN": 1.139, "PBEsol": 1.082, "LDA": 1.294, "one-shot HSE06": 1.043}, {"member": "Hf0.5Zr0.5O2", "r²SCAN+rVV10": 1.428, "r²SCAN": 1.196, "PBEsol": 1.127, "LDA": 1.341, "one-shot HSE06": 1.08}], "agreement": {"margin": 0.02, "all methods": {"on_each_member's_sign": {"agree": 3, "disagree": 0}, "on_each_pair's_order": {"agree": 3, "disagree": 0}}, "r²SCAN against r²SCAN+rVV10": {"on_each_member's_sign": {"agree": 3, "disagree": 0}, "on_each_pair's_order": {"agree": 3, "disagree": 0}, "mean_difference": -0.232, "mean_absolute_difference_as_percent_of_the_mean_size": 16.2, "mean_absolute_difference_in_changes_between_members_as_percent_of_their_mean_size": 13.4}, "PBEsol against r²SCAN+rVV10": {"on_each_member's_sign": {"agree": 3, "disagree": 0}, "on_each_pair's_order": {"agree": 3, "disagree": 0}, "mean_difference": -0.302, "mean_absolute_difference_as_percent_of_the_mean_size": 21.1, "mean_absolute_difference_in_changes_between_members_as_percent_of_their_mean_size": 32.4}, "LDA against r²SCAN+rVV10": {"on_each_member's_sign": {"agree": 3, "disagree": 0}, "on_each_pair's_order": {"agree": 3, "disagree": 0}, "mean_difference": -0.0877, "mean_absolute_difference_as_percent_of_the_mean_size": 6.1, "mean_absolute_difference_in_changes_between_members_as_percent_of_their_mean_size": 28.2}, "one-shot HSE06 against r²SCAN+rVV10": {"on_each_member's_sign": {"agree": 3, "disagree": 0}, "on_each_pair's_order": {"agree": 3, "disagree": 0}, "mean_difference": -0.348, "mean_absolute_difference_as_percent_of_the_mean_size": 24.3, "mean_absolute_difference_in_changes_between_members_as_percent_of_their_mean_size": 40.8}}}, {"quantity": "the film's energy over the compound's usual crystal, in meV per cation", "methods_and_checks": ["Single points, in VASP unless another code is named, on r²SCAN+rVV10 structures that the learned potential PET-MAD searched, at 0 K with static nuclei. One-shot HSE06 is HSE06's energy and levels on r²SCAN+rVV10's orbitals, without self-consistency. r²SCAN+rVV10's bare surface energies, as means over Wulff shapes, against 17 measured on oxides, nearly all by calorimetry on powders: 28% off on average (our mark is 25%), and 7 are too large in size; the changes between them are 79% off (mark 50%), and 37 of 49 go the right way. This missed our marks. The measurements disagree too: monoclinic ZrO2 has 3.45 J/m² by its heat of solution (Radha et al., 2009), and 1.93 by that of adsorbing water (Drazin and Castro, 2015). r²SCAN+rVV10's shifts of the outer atoms, against 18 from diffraction on TiO2, Al2O3, MgO and ZnO: 64% off on average (our mark is 40%), and 12 are too large in size; 16 of 18 have the right sign. This missed our marks. A search with twice the effort, from another seed, found a lower form, by over 0.02 J/m², in 0 of 40 bare films that keep their phase. The largest gain was 0.00 J/m², or 0% of their mean surface energy. The records give the forms so found, but a film with no such start may have missed as much."], "members": [{"member": "HfO2", "r²SCAN+rVV10": 409.0, "r²SCAN": 343.2, "PBEsol": 320.3, "LDA": 379.5, "one-shot HSE06": 306.5}, {"member": "ZrO2", "r²SCAN+rVV10": 377.3, "r²SCAN": 315.6, "PBEsol": 299.6, "LDA": 358.3, "one-shot HSE06": 288.9}, {"member": "Hf0.5Zr0.5O2", "r²SCAN+rVV10": 392.0, "r²SCAN": 328.3, "PBEsol": 309.1, "LDA": 368.1, "one-shot HSE06": 296.3}], "agreement": {"margin": 3.0, "all methods": {"on_each_member's_sign": {"agree": 3, "disagree": 0}, "on_each_pair's_order": {"agree": 3, "disagree": 0}}, "r²SCAN against r²SCAN+rVV10": {"on_each_member's_sign": {"agree": 3, "disagree": 0}, "on_each_pair's_order": {"agree": 3, "disagree": 0}, "mean_difference": -63.7, "mean_absolute_difference_as_percent_of_the_mean_size": 16.2, "mean_absolute_difference_in_changes_between_members_as_percent_of_their_mean_size": 12.9}, "PBEsol against r²SCAN+rVV10": {"on_each_member's_sign": {"agree": 3, "disagree": 0}, "on_each_pair's_order": {"agree": 3, "disagree": 0}, "mean_difference": -83.1, "mean_absolute_difference_as_percent_of_the_mean_size": 21.2, "mean_absolute_difference_in_changes_between_members_as_percent_of_their_mean_size": 34.7}, "LDA against r²SCAN+rVV10": {"on_each_member's_sign": {"agree": 3, "disagree": 0}, "on_each_pair's_order": {"agree": 3, "disagree": 0}, "mean_difference": -24.1, "mean_absolute_difference_as_percent_of_the_mean_size": 6.1, "mean_absolute_difference_in_changes_between_members_as_percent_of_their_mean_size": 33.1}, "one-shot HSE06 against r²SCAN+rVV10": {"on_each_member's_sign": {"agree": 3, "disagree": 0}, "on_each_pair's_order": {"agree": 3, "disagree": 0}, "mean_difference": -95.5, "mean_absolute_difference_as_percent_of_the_mean_size": 24.3, "mean_absolute_difference_in_changes_between_members_as_percent_of_their_mean_size": 44.5}}}, {"quantity": "the film's gap, in eV", "methods_and_checks": ["Single points, in VASP unless another code is named, on r²SCAN+rVV10 structures that the learned potential PET-MAD searched, at 0 K with static nuclei. One-shot HSE06 is HSE06's energy and levels on r²SCAN+rVV10's orbitals, without self-consistency. The crystals' ionisation energies in HSE06, one-shot or self-consistent, against 9 from photoemission on oxides and GaN: 7% off on average (our mark is 10%), and 3 are too large in size; the changes between them are 71% off (mark 50%), and 24 of 27 go the right way. This missed our marks. A search with twice the effort, from another seed, found a lower form, by over 0.02 J/m², in 0 of 40 bare films that keep their phase. The largest gain was 0.00 J/m², or 0% of their mean surface energy. The records give the forms so found, but a film with no such start may have missed as much. One-shot gaps are wider than self-consistent ones by 10% in TiO2, 32% in CeO2, and within 5% of them in our other compounds that had both."], "members": [{"member": "HfO2", "r²SCAN+rVV10": 4.22, "one-shot HSE06": 5.44}, {"member": "ZrO2", "r²SCAN+rVV10": 3.92, "one-shot HSE06": 5.11}, {"member": "Hf0.5Zr0.5O2", "r²SCAN+rVV10": 3.98, "one-shot HSE06": 5.18}], "agreement": {"margin": 0.05, "one-shot HSE06 against r²SCAN+rVV10": {"on_each_member's_sign": {"agree": 3, "disagree": 0}, "on_each_pair's_order": {"agree": 3, "disagree": 0}, "mean_difference": 1.2, "mean_absolute_difference_as_percent_of_the_mean_size": 29.8, "mean_absolute_difference_in_changes_between_members_as_percent_of_their_mean_size": 10.0}}}, {"quantity": "the crystal's ionisation energy through the film's faces, as their mean, in eV", "methods_and_checks": ["Single points, in VASP unless another code is named, on r²SCAN+rVV10 structures that the learned potential PET-MAD searched, at 0 K with static nuclei. One-shot HSE06 is HSE06's energy and levels on r²SCAN+rVV10's orbitals, without self-consistency. The crystals' ionisation energies in HSE06, one-shot or self-consistent, against 9 from photoemission on oxides and GaN: 7% off on average (our mark is 10%), and 3 are too large in size; the changes between them are 71% off (mark 50%), and 24 of 27 go the right way. This missed our marks. A search with twice the effort, from another seed, found a lower form, by over 0.02 J/m², in 0 of 40 bare films that keep their phase. The largest gain was 0.00 J/m², or 0% of their mean surface energy. The records give the forms so found, but a film with no such start may have missed as much. One-shot gaps are wider than self-consistent ones by 10% in TiO2, 32% in CeO2, and within 5% of them in our other compounds that had both."], "members": [{"member": "HfO2", "r²SCAN+rVV10": 7.28, "one-shot HSE06": 8.02}, {"member": "ZrO2", "r²SCAN+rVV10": 7.16, "one-shot HSE06": 7.89}, {"member": "Hf0.5Zr0.5O2", "r²SCAN+rVV10": 7.21, "one-shot HSE06": 7.94}], "agreement": {"margin": 0.05, "one-shot HSE06 against r²SCAN+rVV10": {"on_each_member's_sign": {"agree": 3, "disagree": 0}, "on_each_pair's_order": {"agree": 2, "disagree": 0, "too_close_to_tell": 1}, "mean_difference": 0.733, "mean_absolute_difference_as_percent_of_the_mean_size": 10.2, "mean_absolute_difference_in_changes_between_members_as_percent_of_their_mean_size": 8.3}}}, {"quantity": "the mean surface stress, in N/m", "methods_and_checks": ["Single points, in VASP unless another code is named, on r²SCAN+rVV10 structures that the learned potential PET-MAD searched, at 0 K with static nuclei. One-shot HSE06 is HSE06's energy and levels on r²SCAN+rVV10's orbitals, without self-consistency. It hasn't been checked against measurements. A search with twice the effort, from another seed, found a lower form, by over 0.02 J/m², in 0 of 40 bare films that keep their phase. The largest gain was 0.00 J/m², or 0% of their mean surface energy. The records give the forms so found, but a film with no such start may have missed as much."], "members": [{"member": "HfO2", "r²SCAN+rVV10": 3.18}, {"member": "ZrO2", "r²SCAN+rVV10": 2.89}, {"member": "Hf0.5Zr0.5O2", "r²SCAN+rVV10": 3.01}]}]}